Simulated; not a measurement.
{"formula": "RbCeCoS3", "space_group": "Cmcm", "property": "band gap", "method": {"name": "HSE06, without phonons or spin–orbit coupling", "program": "dft", "known_error": "In our tests on 44 magnetic insulators of 3d metals, HSE06 missed the measured gap, mostly an edge of absorption, by 0.7 eV on average, and was usually too wide."}, "notes": ["HSE06 can open a false gap in a magnetic chalcogenide, pnictide or intermetallic compound of V, Cr, Fe, Co or Ni that is really a metal, or make a real gap far too wide: in one of our tests three times the measured one.", "Coordinates of k are in the reciprocal axes of the conventional cell.", "The remaining notes are on the crystal's structure and ground state.", "r²SCAN leaves the 4f electron of trivalent Ce at the Fermi level, which can make an insulator a metal. A partly filled 4f shell has several states in r²SCAN, and a calculation can end in one that is up to 0.1 eV per atom above the lowest.", "Without a U, r²SCAN+rVV10 can turn an insulating sulfide or selenide with moments into a metal, as r²SCAN did GaV₄S₈ in our tests, though most such metals had no gap in HSE06 either.", "r²SCAN+rVV10 can give a metal moments that are too large, or that the real one lacks, and can choose the wrong order."], "caution": "The crystal's structure or ground state is in some doubt; see the notes after the results.", "values": {"band_gap_eV": 1.03, "gap_type": "direct", "valence_top_at": "zone-boundary point k = (0.5, 0.5, 0)", "conduction_bottom_at": "zone-boundary point k = (0.5, 0.5, 0)", "least_direct_gap_eV": 1.03}, "structure": {"cell": {"a": 4.024, "b": 14.4, "c": 10.602}, "sites": [["Rb", "4c", 0, 0.2626, 0.25], ["Ce", "4a", 0, 0, 0], ["Co", "4c", 0, 0.5366, 0.25], ["S", "4c", 0, 0.9447, 0.25], ["S", "8f", 0, 0.3772, 0.5703]], "relaxed_in": "r²SCAN+rVV10", "starting_structure": "a calculated one from the Alexandria database"}, "ground_state": {"method": "r²SCAN+rVV10", "program": "dft", "energy_above_hull_meV_per_atom": 14, "band_gap_eV": 0.0, "magnetic_order": "ferrimagnetic", "kind_of_order_is_decided_in_this_method": false}, "notes_on_the_results": {"notes": ["Both edges belong to the minority spin.", "The structure was relaxed as a metal's, since r²SCAN+rVV10 leaves it no gap.", "The remaining notes are on the crystal's structure and ground state.", "The magnetic order is undecided, since the lowest states are too close to rank with confidence."]}, "run_times": {"this_property": ["HSE06 single point with band energies (12 atoms, 81 k-points, bands at 7 k-points, spin-polarised): 66 min on 16 vCPUs (Intel Xeon)."]}}